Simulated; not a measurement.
{"formula": "RbMgCdF6", "space_group": "C2/m", "property": "orbital make-up of the electronic states", "method": {"name": "r²SCAN, with Löwdin's projections of the states", "program": "our DFT code", "known_error": "In our tests on 61 crystals, our DFT code and VASP agreed within 0.05 eV on a centre and 1 point on a share nine times in ten, but another choice of orbitals often changes a share by 10 to 60% of itself, and typically moves a centre by 0.1 eV, or by 0.3 for an early metal's d and 0.7 for a metal's p."}, "notes": ["Our DFT code projects the states on free atoms' orbitals, made orthogonal by Löwdin's method, and our own script averages over energy, so counts and shares are approximate.", "A shell's centre is the mean energy of the middle 80% of its filled states, over all its element's atoms, and its marks are the means around their 10% and 90% points. Its count includes its share of the bonds, so a formally empty shell has one too.", "What a shell has below the lowest energy that is counted, as in the 2s bands of N, O and F, is left out, so its count can be short.", "In our tests against measurement (in arXiv:1505.05245 and arXiv:2007.11150), r²SCAN put the d states of Zn and Cd 1.6 to 3.2 eV too high.", "Energies are from the valence-band top, and states are counted down to −12 eV, or −17 for Rb 4p and Cd 4d. A shell may have gaps between its marks, so its centre is a mean and needn't be a level. Weight in a distant band can pull a mark far out, and the centre too.", "The shares of the highest filled and the lowest empty state are means over any states that are degenerate with them. Those within 0.3 eV can differ, since a flatter band nearby can outweigh that state.", "The rest of the states lies in shells that aren't named, such as most elements' outer s, or in no orbital, as between the atoms. Most metals' empty p shells aren't projected on, so their neighbours' counts and shares take in part of that weight.", "These states are calculated without spin–orbit coupling, which would split Rb 4p.", "The remaining notes are on the crystal's structure and ground state.", "Where the moments lie on non-metals, the gap in r²SCAN can be far narrower than a hybrid functional's.", "r²SCAN can choose the wrong magnetic order, or give one to a crystal that really has none."], "caution": "The crystal's structure or ground state is in some doubt; see the notes after the results.", "values": {"filled_shells": {"Rb 4p": {"electrons_per_atom": 6.0, "centre_eV": -7.22, "lower_mark_eV": -7.5, "upper_mark_eV": -6.9}, "Cd 4d": {"electrons_per_atom": 9.9, "centre_eV": -4.82, "lower_mark_eV": -5.5, "upper_mark_eV": -2.4}, "F 2p": {"electrons_per_atom": 5.7, "centre_eV": -1.98, "lower_mark_eV": -4.0, "upper_mark_eV": -0.8}}, "shares_within_0.3_eV_of_the_valence_band_top_percent": {"F 2p": 78, "Cd 4d": 20, "the rest": 2}, "shares_within_0.3_eV_of_the_conduction_band_bottom_percent": {"F 2p": 98, "the rest": 2}, "shares_of_the_highest_filled_state_percent": {"F 2p": 77, "Cd 4d": 21, "the rest": 2}, "shares_of_the_lowest_empty_state_percent": {"F 2p": 97, "the rest": 2}}, "structure": {"cell": {"a": 11.488, "b": 7.466, "c": 7.598, "beta": 123.44}, "sites": [["Rb", "4i", 0.3931, 0, 0.603], ["Mg", "4e", 0.25, 0.25, 0], ["Cd", "2a", 0, 0, 0], ["Cd", "2c", 0, 0, 0.5], ["F", "4i", 0.1086, 0, 0.3377], ["F", "4i", 0.2075, 0, 0.0146], ["F", "8j", 0.1058, 0.2997, 0.0784], ["F", "8j", 0.1227, 0.2406, 0.6984]], "relaxed_in": "r²SCAN", "starting_structure": "a calculated one from the Alexandria database"}, "ground_state": {"method": "r²SCAN", "program": "our DFT code", "energy_above_hull_meV_per_atom": 82, "magnetic_order": "antiferromagnetic", "kind_of_order_is_decided_in_this_method": false}, "notes_on_the_results": {"notes": ["The highest energy at which Rb 4p holds most of the states is −7.00 eV, and the next band begins 1.20 eV above that.", "The remaining notes are on the crystal's structure and ground state.", "The crystal's relaxation began in space group Imma with 18 atoms in the primitive cell, and didn't keep that symmetry.", "Against the structure on which the magnetic orders were first compared, the lowest one's relaxation strains the crystal by up to 6.6% and shifts atoms by up to 0.45 Å."]}, "run_times": {"this_property": ["Our DFT code, r²SCAN single point with density of states (36 atoms, 75 k-points, 405-point k-mesh for the density of states, spin-polarised): 66 s on 16 vCPUs (AMD EPYC)."]}}